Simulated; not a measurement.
{"formula": "AuAlS2", "space_group": "P6_3/mmc", "property": "lattice thermal conductivity", "of": {"temperature_K": 300}, "method": {"name": "the phonons' Boltzmann equation with three-phonon, four-phonon and isotope scattering, and wave-like tunnelling between branches, on forces from r²SCAN", "program": "The DFT code, phono3py 4.13 and FourPhonon 1.3, with our own scripts for the force constants", "known_error": "In our test of r²SCAN near 300 K on 44 crystals that are bonded in three dimensions, it lay typically 13% above single crystals' measured values and 50% above polycrystals', and one in ten was off by a factor of 2."}, "notes": ["The conductivity is a mean over directions, for the perfect lattice as it is at 0 K, whether or not that survives to this temperature.", "The force constants were fitted to the forces in 78 randomly displaced supercells, with Born charges found by perturbation theory with r²SCAN.", "The strongest bonds set the cubic forces' share, which says little of a loosely held atom.", "The carriers' medians are weighted by the heat that each mode carries, and that of the free path needn't be the product of the other two. These medians follow whichever modes still carry the heat, so more scattering can raise them.", "Branches are counted from the lowest at each wavevector.", "The phonons' mesh has 1,445 wavevectors, and a listed mode's share of the heat is that of all its equivalent wavevectors together. The modes nearest Γ also stand for the longer waves that the mesh misses, so their shares, and those of the lowest frequencies, depend on the mesh.", "Tunnelling between branches is in the conductivity, and is left out of the shares of the heat and of the medians.", "The grains' walls are taken to scatter every phonon. The values by axis within one grain include tunnelling.", "The crystal is taken as perfectly ordered, and any mixing of its elements on one kind of site, as in a solid solution, would usually lower the conductivity, and greatly if their masses differ widely.", "Wavevectors q are in the reciprocal axes of the conventional cell.", "The values leave out spin–orbit coupling.", "The remaining notes are on the crystal's structure and ground state.", "The gap in r²SCAN is typically 20 to 30% too narrow, by our tests."], "caution": "Some of these results are doubtful; see the notes after them.", "structure": {"cell": {"a": 3.541, "c": 14.285}, "sites": [["Au", "2c", "1/3", "2/3", 0.25], ["Al", "2a", 0, 0, 0], ["S", "4f", "1/3", "2/3", 0.089]], "relaxed_in": "r²SCAN", "starting_structure": "a calculated one, made by putting other elements into a structure from the Materials Project or the Crystallography Open Database and relaxing it with the learned potential PET-OMat"}, "values": {"conductivity_W_per_m_K": 18, "conductivity_by_axis_W_per_m_K": {"a": 14, "b": 14, "c": 26}, "isotopically_pure_conductivity_W_per_m_K": 18, "conductivity_in_100_nm_grains_W_per_m_K": 9.6, "conductivity_by_axis_within_one_100_nm_grain_W_per_m_K": {"a": 9.0, "b": 9.0, "c": 11}, "frequency_below_which_heat_is_carried_in_100_nm_grains_cm-1": {"50%": 100, "90%": 239}, "percent_of_heat_by_the_lowest_three_branches_in_100_nm_grains": 14, "lattice_thermal_diffusivity_mm2_per_s": 9.8, "isochoric_heat_capacity_MJ_per_m3_K": 1.86, "heat_carriers": {"median_free_path_nm": 73, "median_speed_km_per_s": 3.4, "median_lifetime_ps": 22, "percent_of_heat_capacity_that_carries_half_the_heat": 1.9}, "frequency_below_which_heat_is_carried_cm-1": {"50%": 69, "90%": 196}, "percent_of_heat_by_frequency_cm-1": {"0 to 25": 12, "25 to 50": 28, "50 to 75": 16, "75 to 100": 13, "100 to 125": 6, "125 to 150": 5, "150 to 175": 7, "175 to 200": 4, "200 to 225": 3, "225 to 250": 2, "over 250": 5}, "percent_of_heat_by_branch": {"1": 10, "2": 9, "3": 14, "4": 3, "5": 23, "6": 6, "7 to 24": 35}, "modes_that_carry_the_most_heat": [{"branch": 3, "at": "q = (1/17, 0, 1/5)", "equivalent_wavevectors": 12, "frequency_cm-1": 38, "speed_km_per_s": 6.3, "lifetime_ps": 100, "percent_of_heat": 8.0}, {"branch": 5, "at": "q = (1/17, 0, 2/5)", "equivalent_wavevectors": 12, "frequency_cm-1": 68, "speed_km_per_s": 6.2, "lifetime_ps": 50, "percent_of_heat": 2.8}, {"branch": 5, "at": "q = (0, 0, 1/5)", "equivalent_wavevectors": 2, "frequency_cm-1": 35, "speed_km_per_s": 7.3, "lifetime_ps": 170, "percent_of_heat": 2.7}, {"branch": 1, "at": "q = (1/17, 0, 0)", "equivalent_wavevectors": 6, "frequency_cm-1": 10, "speed_km_per_s": 1.6, "lifetime_ps": 710, "percent_of_heat": 2.3}, {"branch": 2, "at": "q = (1/17, 0, 1/5)", "equivalent_wavevectors": 12, "frequency_cm-1": 24, "speed_km_per_s": 2.6, "lifetime_ps": 160, "percent_of_heat": 2.1}, {"branch": 1, "at": "q = (1/17, 0, 1/5)", "equivalent_wavevectors": 12, "frequency_cm-1": 17, "speed_km_per_s": 2.2, "lifetime_ps": 200, "percent_of_heat": 1.9}, {"branch": 5, "at": "q = (2/17, 1/17, 2/5)", "equivalent_wavevectors": 24, "frequency_cm-1": 72, "speed_km_per_s": 5.0, "lifetime_ps": 28, "percent_of_heat": 1.8}, {"branch": 3, "at": "q = (1/17, 1/17, 1/5)", "equivalent_wavevectors": 12, "frequency_cm-1": 43, "speed_km_per_s": 4.3, "lifetime_ps": 59, "percent_of_heat": 1.7}], "heat_capacity_weighted_anharmonic_linewidth_percent_of_frequency": 1.3, "cubic_forces_at_classical_thermal_displacements_percent_of_harmonic": 17, "four_phonon_percent_of_heat_carrying_phonons_scattering": 10, "tunnelling_percent_of_conductivity": 1}, "ground_state": {"method": "r²SCAN", "program": "dft", "energy_above_hull_meV_per_atom": 0, "magnetic_order": "none"}, "notes_on_the_results": {"notes": ["The conductivity would be 14% higher without four-phonon scattering, and unchanged in the relaxation-time approximation.", "Our own correction for the longest sound waves, which phono3py's mesh samples poorly, gives 8% of the conductivity.", "By the fitted force constants, the lowest optical mode at Γ is 39 cm⁻¹, moving the atoms mostly perpendicular to c, with 67% of its kinetic energy on S and 33% on Al; and the lowest mode of the waves that double the cell, at A, is 19 cm⁻¹, moving the atoms mostly perpendicular to c, with 58% of its kinetic energy on Au, 29% on S and 13% on Al. Under 40 cm⁻¹ the fit can be off by tens of cm⁻¹, and can hide a weak instability. A mode can be low because its atoms are heavy, so these shares needn't show which atom is held most loosely.", "A separate calculation of its harmonic spectrum, by frozen waves, found no imaginary mode at its own wavevectors."]}, "run_times": {"this_property": ["Drawing of randomly displaced supercells: 1 s on 4 vCPUs (AMD EPYC).", "r²SCAN single point, 66 runs: from 5 s (40 atoms, 10 k-points) to 21 s (40 atoms, 20 k-points) on 16 vCPUs (AMD EPYC), summing to 12 min.", "r²SCAN single point, 16 runs (24 atoms): from 12 s (18 k-points) to 19 s (20 k-points) on 4 vCPUs (AMD EPYC), summing to 4.1 min.", "r²SCAN DFPT permittivity and Born charges with their ground state (8 atoms, 128 k-points, further k-points of its own for the field's response): 39 s on 4 vCPUs (AMD EPYC).", "phono3py and FourPhonon, phonon Boltzmann transport with three-phonon scattering and randomly sampled four-phonon processes, after a fit of force constants to given forces (8 atoms, 1,445 three-phonon q-points): 4.7 min on 16 vCPUs (AMD EPYC).", "Together these used 4.7 vCPU-hours."]}}